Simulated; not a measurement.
{"formula": "Rb4Mn3Cl10", "space_group": "I4/mmm", "property": "refractive index and optical absorption", "method": {"name": "r²SCAN+U+rVV10 by independent particles, moved to HSE06's gap, without excitons, local fields, phonons or spin–orbit coupling", "program": "dft", "known_error": "We have no test on magnets, and in our tests on 54 other crystals with direct gaps over 1.2 eV, it missed the refractive index measured below the gap by 3% on average."}, "notes": ["In a magnet one shift for all transitions is crude, and those within an ion's own shell, which colour many such crystals, are missing.", "The onsets share the error of HSE06's gap. We have no test on such salts of divalent manganese, and in our tests on ten ionic halides without moments, to which it gave 4 to 6 eV, HSE06 was 1.1 to 2.6 eV narrower than the measured band gap.", "The remaining notes are on the crystal's structure and ground state.", "In our tests on five chlorides and bromides, the gap in r²SCAN with a U was up to 1.5 eV too narrow.", "r²SCAN+U+rVV10 can choose the wrong magnetic order, or give one to a crystal that really has none."], "values": {"refractive_index_at_long_wavelengths": 1.71, "electronic_permittivity": 2.94, "refractive_index_at_589_nm": 1.74, "birefringence_at_long_wavelengths": 0.002, "birefringence_at_589_nm": 0.003, "abbe_number": 40, "onset_of_direct_absorption_at_1_per_μm_eV": 5.67, "onset_above_band_gap_eV": 0.25, "onset_of_direct_absorption_at_10_per_μm_eV": 5.78, "direct_absorption_at_589_nm_per_μm": 0, "efficiency_of_an_ideal_solar_cell_0.5_μm_thick_by_direct_absorption_percent": 0.0}, "structure": {"cell": {"a": 5.033, "c": 36.095}, "sites": [["Rb", "4e", 0, 0, 0.2996], ["Rb", "4e", 0, 0, 0.4318], ["Mn", "2a", 0, 0, 0], ["Mn", "4e", 0, 0, 0.141], ["Cl", "4c", 0, 0.5, 0], ["Cl", "4e", 0, 0, 0.0698], ["Cl", "4e", 0, 0, 0.21], ["Cl", "8g", 0, 0.5, 0.1379]], "relaxed_in": "r²SCAN+U+rVV10 (U = 1.7 eV on Mn)", "starting_structure": "a calculated one from the Alexandria database"}, "ground_state": {"method": "r²SCAN+U+rVV10", "program": "dft", "energy_above_hull_meV_per_atom": 0, "magnetic_order": "antiferromagnetic"}, "notes_on_the_results": {"notes": ["Every transition is moved up by 0.82 eV, which makes the least direct gap 5.57 eV, as in HSE06. The band gap in HSE06 is 5.42 eV, and without phonons nothing is absorbed between the two.", "The transition across r²SCAN+U+rVV10's least direct gap is weak: its Kane energy 2|p|²/m is 0.10 eV, as a mean over polarisations (0.00 across c and 0.29 along c). The first transition at that point whose mean Kane energy is 1 eV or more lies 0.96 eV higher.", "The polarisations' onsets lie close together: their spread, from where one reaches 1 per μm to where all do, is 0.08 eV.", "Up to 13 eV, the mean ε₂, smoothed by 0.1 eV, has peaks of 0.91 at 5.9 eV, 3.3 at 6.9 eV and 3.7 at 10.2 eV."]}, "run_times": {"this_property": ["HSE06 single point with band energies (34 atoms, 9 k-points, bands at 7 k-points, spin-polarised): 47 s on 32 vCPUs (AMD EPYC).", "r²SCAN+U+rVV10 single point with independent-particle optics (34 atoms, 42 k-points, 21-point k-mesh for the optics, 344 bands, k·p interpolation between the k-points, spin-polarised): 2.5 min on 16 vCPUs (AMD EPYC).", "r²SCAN+U+rVV10 single point with independent-particle optics (34 atoms, 42 k-points, 1 k-point for the optics, 121 empty bands, spin-polarised): 90 s on 16 vCPUs (AMD EPYC).", "Together these used 89 vCPU-minutes."]}}